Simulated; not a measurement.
{"formula": "MgZn7O8", "space_group": "P3m1", "property": "barrier to an ion's migration", "of": {"ion": "Mg", "charge": 2, "mechanism": "interstitial", "path": "the easiest that leads in all three directions"}, "method": {"name": "r²SCAN in a supercell, on paths from nudged elastic bands in the learned potential PET-MAD", "program": "The DFT code, with UPET 0.3.1 and ASE 3.30 for the paths", "known_error": "For insulators' own interstitials we have compared only four barriers with measurements, and plain r²SCAN was 0.2 to 0.4 eV too low for F in three fluorites, and 0.06 for Ag in AgBr; the highest of those barriers is about 1.0 eV."}, "notes": ["The barrier is the least energy, above the lowest form of one isolated interstitial, at which the hops that were found join into one network in three directions. The energy to make the interstitial, its binding to other defects, and zero-point motion are left out.", "The supercell has 48 atoms and repeats every 8.3 Å, with the crystal's lattice held. The interstitial is made by adding Mg²⁺, against a uniform background charge, so no polaron goes with it.", "The potential's own figures and the hops' lengths come from structures that the learned potential PET-MAD relaxed and DFT didn't. The potential was trained on r²SCAN, and has no notion of charge.", "The search follows a limited number of forms and hops, and can miss a lower path.", "Fixed settings of the search for hops, unless a run says otherwise: BFGS relaxes the defect's forms to 0.015 eV/Å or for 150 steps, whichever comes first. Each hop is first relaxed halfway along, in up to 5 of the roomiest ways past the atoms in between. Only hops that may bear on a barrier, and a few more, get a band, by one of those ways. Another way gets one only if its middle lies below that band's top, so a lower way can be missed. A band starts with 5 to 9 images between its ends, and has springs of 1 eV/Å² and the improved tangent. FIRE moves it to 0.3 eV/Å or for 25 steps, and then, with its top image climbing and looser limits for the others, to 0.04 eV/Å or for 80 steps. A band that passes a resting place is split there. A top image that hasn't settled is then moved on its own, by BFGS. A hop is given up if its ends relax to other places, if over 0.12 eV/Å is left on its top image, or if an atom jumps over 2.2 Å between images. In a larger cell BFGS relaxes each form and saddle to 0.01 eV/Å or for 110 steps, with a saddle kept from moving along its unstable mode, or along its band if none is found. It counts as lost there if its fastest atom's distance to one of its 4 nearest neighbours changes by over 0.3 Å. Any band still running 120 minutes into the search is stopped, and so is any relaxation at 180 minutes.", "Fixed settings of the denser bands in PET-MAD: up to 12 hops that still have no saddle, and may decide the easiest path or the barrier that was asked for, get such bands from two starts, and keep the lower. Those have 7 to 35 images between their ends, whatever number the run has set, and springs of 5 eV/Å². FIRE moves them whole for up to 250 steps, and only then do their top images climb, by BFGS. They are given up 220 minutes into the search, and in this potential the search's other two limits on time are 180 minutes longer than usual.", "Fixed settings of DFT's correction of a hop: it takes up to 10 quasi-Newton steps, which start from the potential's force constants and move no atom over 0.2 Å. They end once the next is predicted to change the energy by under 0.02 eV, or 0.06 after the last that is allowed, and that change is added. A saddle whose first forces reach 0.15 eV/Å (rms) is also tested by a step off it, if any step is left.", "The remaining notes are on the crystal's structure and ground state.", "The gap of an oxide of Zn, Cd, In or tetravalent Sn in r²SCAN is often half the real one."], "caution": "Some of these results are doubtful; see the notes after them.", "structure": {"cell": {"a": 6.478, "c": 5.199}, "sites": [["Mg", "1a", 0, 0, 0], ["Zn", "1b", "1/3", "2/3", 0.4987], ["Zn", "3d", 0.5007, 0.4993, 0.998], ["Zn", "3d", 0.8332, 0.1668, 0.5005], ["O", "1a", 0, 0, 0.3792], ["O", "1b", "1/3", "2/3", 0.8799], ["O", "3d", 0.5001, 0.4999, 0.3796], ["O", "3d", 0.8342, 0.1658, 0.8809]], "relaxed_in": "r²SCAN", "starting_structure": "a calculated one from the Materials Project"}, "values": {"barrier_in_all_three_directions_eV": 1.29, "hops_calculated_in_DFT": [{"between": "form A and form C", "length_Å": 3.21, "direction": "along a", "saddle_above_the_lowest_form_eV": 1.04}, {"between": "form C and form D", "length_Å": 2.66, "direction": "along c", "saddle_above_the_lowest_form_eV": 1.17}, {"between": "form A and form B", "length_Å": 2.64, "direction": "along c", "saddle_above_the_lowest_form_eV": 1.18}, {"between": "form D and form D", "length_Å": 3.13, "direction": "along a", "saddle_above_the_lowest_form_eV": 1.21}, {"between": "form C and form D", "length_Å": 4.12, "direction": "along ⟨101⟩", "saddle_above_the_lowest_form_eV": 1.23}, {"between": "form C and form D", "atoms_move_by_Å": [2.65, 2.09], "saddle_above_the_lowest_form_eV": 1.27}, {"between": "form C and form D", "length_Å": 2.54, "direction": "along c", "saddle_above_the_lowest_form_eV": 1.29}, {"between": "form B and form D", "atoms_move_in_step": false, "atoms_move_by_Å": [3.8, 2.09], "saddle_above_the_lowest_form_eV": 1.3}, {"between": "form A and form D", "length_Å": 4.13, "direction": "along ⟨101⟩", "saddle_above_the_lowest_form_eV": 1.32}, {"between": "form A and form D", "length_Å": 4.13, "direction": "along ⟨101⟩", "saddle_above_the_lowest_form_eV": 1.35}, {"between": "form B and form C", "length_Å": 4.11, "direction": "along ⟨101⟩", "saddle_above_the_lowest_form_eV": 1.35}, {"between": "form B and form C", "length_Å": 4.14, "direction": "along ⟨101⟩", "saddle_above_the_lowest_form_eV": 1.35}, {"between": "form B and form D", "length_Å": 3.21, "direction": "along a", "saddle_above_the_lowest_form_eV": 1.37}, {"between": "form C and form D", "length_Å": 4.16, "direction": "along ⟨101⟩", "saddle_above_the_lowest_form_eV": 1.4}, {"between": "form C and form D", "atoms_move_in_step": false, "atoms_move_by_Å": [3.84, 2.09], "saddle_above_the_lowest_form_eV": 1.41}, {"between": "form C and form D", "length_Å": 4.05, "direction": "along ⟨101⟩", "saddle_above_the_lowest_form_eV": 1.43}, {"between": "form A and form B", "length_Å": 2.56, "direction": "along c", "saddle_above_the_lowest_form_eV": 1.47}], "energy_above_the_lowest_form_eV": {"form A": 0.0, "form B": 0.02}, "neighbours_of_the_moving_ion": {"at_the_limiting_saddle": "3 O at 1.87 to 2.06 Å, 1 more O at 2.37 Å and 4 Zn at 2.60 to 2.81 Å", "nearest_other_atom_there": "Mg at 2.61 Å", "nearest_O_there_had_they_not_moved": "1.59 to 2.36 Å"}, "by_the_learned_potential_alone": {"barrier_in_all_three_directions_without_size_correction_eV": 1.2, "energies_along_the_limiting_hop_without_size_correction_eV": [0.16, 0.47, 0.74, 0.89, 0.15, 0.39, 1.2, 0.79, 0.29], "limiting_hop_bows_by_Å": 1.7}}, "ground_state": {"method": "r²SCAN", "program": "dft", "energy_above_hull_meV_per_atom": 12, "magnetic_order": "none"}, "notes_on_the_results": {"notes": ["As the potential relaxes it in this supercell, without DFT, the interstitial can rest in several forms. Form A is at (0.67, 0.33, 0.65), with 6 O at 2.02 to 2.21 Å and 6 Zn at 2.45 to 2.71 Å. Form B, which is 0.05 eV higher, is at (0.67, 0.33, 0.15), with 6 O at 2.03 to 2.19 Å and 6 Zn at 2.44 to 2.72 Å. Form C, which is 0.16 eV higher, is at (0.17, 0.34, 0.64), with 6 O at 2.03 to 2.20 Å and 5 Zn at 2.43 to 2.72 Å. Form D, which is 0.29 eV higher, is at (0.17, 0.34, 0.15), with 6 O at 2.00 to 2.22 Å, 5 Zn at 2.44 to 2.71 Å and 1 Mg at 2.47 Å.", "The path passes a resting place that DFT didn't calculate, and that the potential, on a structure that it alone relaxed, puts within 0.15 eV of the lowest form. If DFT had it lower than that form, the barrier would be higher by the difference. For the lowest interstitial and the other form, DFT's energy is that of a structure which the potential relaxed and DFT didn't, since DFT's forces on it were already small.", "The barrier isn't corrected for the strain between the defect and its periodic copies, which is often worth 0.1 eV. The potential's correction, from a cell of 192 atoms (14.0 Å), wasn't applied, since not every form and saddle could be followed into that cell. With the larger cell's energies, the potential's own barrier would go from 1.20 to 1.13 eV. No elastic band was run there, and its forms and saddles were only relaxed again, so one of them may have turned into another.", "In the potential, and before any correction for the cell's size, the limiting hop has a resting place on the way, 1.05 eV below the saddle.", "On the potential's interstitial and saddle, r²SCAN found forces of 0.14 eV/Å (rms). Relaxing the saddle in r²SCAN moved atoms by up to 0.06 Å. That took 2 steps for the saddle.", "Of 22 candidate hops, the potential has a finished band for each. With no correction for the cell's size, it has the limiting hop's top at 1.20 eV. The lowest hops that this calculation left to the potential are one from form D to form D, in which 2 atoms move together, by 2.09 and 2.09 Å, with its top at 0.89 eV; one from form C to form C, of 3.21 Å along a, at 1.13 eV; one from form D to form D, of 3.35 Å along a, at 1.21 eV.", "The easiest path, which crosses the crystal in the ab plane, takes 1.04 eV, by a calculation that rests partly on structures which only the potential relaxed.", "In the supercell the potential has 0.92 eV for the saddle that limits its own easiest path, and on the same structures, with no atom moved, a second potential, PET-OMat, has 0.98 eV."]}, "run_times": {"this_property": ["The learned potential PET-MAD, relaxations and nudged elastic bands for an interstitial's hops, then single points of the smaller cell in PET-OMat (49 atoms, at least 22 paths, minima and saddles relaxed again with 193 atoms): 3.0 h on 16 vCPUs (AMD EPYC).", "The learned potential PET-MAD, finite-difference Hessian to precondition DFT's steps, 19 runs (49 atoms): 30 to 59 s each on 4 vCPUs, summing to 12 min.", "r²SCAN single point, 19 runs (49 atoms, 1 k-point, charged cell): 8 to 28 s each on 4 vCPUs (AMD EPYC), summing to 3.7 min.", "r²SCAN single point, 33 runs (49 atoms, 1 k-point, charged cell): 9 to 13 s each on 4 vCPUs (AMD EPYC), summing to 6.2 min.", "Together these used 49 vCPU-hours."]}}